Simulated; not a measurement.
{"property": "hyperfine couplings of a paramagnetic defect, as ESR and ENDOR would see them", "host": "hexagonal La₂O₃", "formula": "La2O3", "defect": "Si on a site of La next to a vacancy of O", "symbol": "Si_La–v_O", "charge": 0, "spin_S": "1/2", "lies_on": "site 2 of O's 2 kinds (4 La at a mean 2.39 Å in the crystal)", "method": "Every coupling is calculated by DFT, and not measured, in the plane-wave PAW program VASP 6.6.1 (a patched build), with the tensors as in Szász, Hornos, Marsman and Gali (Phys. Rev. B 88, 075202). Each is under its method's name: the screened hybrid HSE06; DD-PBE0, an unscreened hybrid with a share of 1/ε∞ = 0.225 of exact exchange (with ε∞ from r²SCAN in our DFT code); the meta-GGA r²SCAN; or the GGA PBEsol. With less exact exchange a trapped carrier tends to spread further. The cell has 120 sites, on r²SCAN's lattice from our DFT code, with the Γ point alone, a cutoff of 400 eV and the PAW files La_GW, O and Si_GW. The starting structure and the spin came from an earlier search over sites, shapes and spins, in r²SCAN and HSE06 in our DFT code. HSE06 relaxed it at that spin, aiming at forces under 0.05 eV/Å. Each method was then made self-consistent at that one structure and spin, from HSE06's orbitals. The contact term includes VASP's perturbative term for the core's polarisation at O, which VASP finds with a GGA's potential in every method. It leaves out the frozen core's polarisation at La and Si. No quadrupole coupling is given for La, as the field gradient there depends too much on the PAW file or on spin–orbit coupling. The calculation is scalar-relativistic, with no spin–orbit coupling, and so has no g shift and no orbital term. It has no vibrations either. Nuclear spins, moments and abundances are from EasySpin's table, after Stone (IAEA INDC(NDS)-0658 and 0650).", "lab_check": "Couplings of a host's own d metal, or of a guest like it, with spin in its d shell are hardly checked, and may be as poor as those of other transition metals. For transition-metal guests' own nuclei, the method missed its check against 28 measured couplings: HSE06's median error in a coupling's size was 39%, with 8 within 30%. DD-PBE0's was 39%, r²SCAN's 51% and PBEsol's 48%. Even the 16 d³ and d⁵ ions of V to Fe, which have little orbital moment, were all too small in size in HSE06, by 30 to 57%. The 5 d⁷ and d⁸ ions of Co, Ni and Cu, whose orbital term is left out, were all too large, by 15 to 216%. For nuclei other than transition-metal guests' own, the method passed its check against 73 measured couplings of 45 centres: HSE06's median error in a coupling's size was 7%, with 65 within 30%. DD-PBE0's was 7%, r²SCAN's 10% and PBEsol's 19%. HSE06's median error in 16 measured quadrupole couplings' sizes was 8%, and 58 of 71 centres had the point group of their source's model. Signs weren't checked, and many of the measured values were read from abstracts or from others' tables. Another 8 measured centres have no finished calculation.", "known_error": "In tests in HSE06 on a few centres, the largest coupling of the atom with the most spin changed by up to 7% in a cell twice as large (5 centres, in SiC, AlN, Si₃N₄ and HfO₂), by up to 3% with a higher cutoff and finer grids (9 centres), and by under 1% when relaxed further (10). In the first two of those tests, weaker couplings changed by up to 11% and 6%. All of those were at the Γ point. For five more centres in smaller cells of InGaZnO₄, In₂O₃ and ZnO, three of them at a mean-value point, the higher cutoff and finer grids changed none by over 4%. In narrower gaps the spin reaches further, and the errors are larger: for Se⁺ in Si, in PBEsol, 512 sites on a mesh changed the nearest Si's coupling by about 20%, and a weaker one by over a factor of two. Each PAW file was tested on a few small radicals or free ions, against all-electron X2C in PySCF in the same functional, with the coupling's operator by our own code. Each isotope below has VASP's error in a for the worst test with s-like spin, and for the worst with pure p or d spin, whose a comes from polarisation alone, where there was such a test. Those errors are percentages of the all-electron HSE06 value, and a positive one lies on the side away from zero. With p or d spin, much of r²SCAN's and PBEsol's difference from HSE06 in a is this error in the core's treatment, so b and the atoms' spins compare the functionals more fairly. The field gradients weren't tested in that way. Quadrupole couplings of B, Zn, Ga, Ge and In may be somewhat off. Searching 61 defects again, with three times the random moves, found a lower state at 7 of their 183 stable charges (4%).", "definitions": "Couplings are for H = S·A·I, with the state's whole spin S, and include the sign of the isotope's magnetic moment. The isotropic part a is the contact term. The axial part b is half of the dipolar principal value of largest size, so an axial tensor has a + 2b along its axis and a − b across it. At g = 2, 28.0 MHz splits a line by 1 mT. Vzz is the electric field gradient's principal value of largest size, and η is |Vxx − Vyy|/|Vzz|. In the methods other than HSE06, b and Vzz are from the principal values whose axes lie nearest to HSE06's. An atom's spin is the net spin, in electrons, of all the space that is nearer to it than to any other atom, so a vacancy's is shared among its neighbours. The parts by angular momentum are those within its PAW sphere, which misses much of a diffuse orbital and can take in some of a neighbour's. Places are in Å from the defect's middle. They and the axes are in the Cartesian frame of the primitive cell below. A small v is a vacancy.", "notes": ["In the search this charge was never the lowest, at any Fermi level in the gap, so it would be seen only out of equilibrium, as after light or irradiation.", "Spin lies in the d shell of La. Except in high-spin d⁵ and octahedral d³, the missing orbital term can change its couplings by up to a factor of three, or even their sign."], "structure_in_HSE06": {"in_words": "One Si lies 0.84 Å from a 7-fold site of La, with 3 O at 1.71 to 1.74 Å. A 4-fold site of O is empty, 2.25 Å from the Si.", "atoms_as_element_x_y_z_spin": ["Si -0.98 -0.56 -0.09 0.02", "O -1.08 -2.25 0.07 0.00", "O -2.50 0.20 0.08 0.00", "O -0.92 -0.52 -1.82 0.00", "La 2.90 -0.61 0.74 0.19", "La 0.92 2.82 0.73 0.19", "La 1.10 0.62 -2.46 0.16", "O 2.90 -0.65 -1.69 0.08", "O 0.89 2.84 -1.72 0.08", "O 2.78 1.58 2.22 0.04", "La -2.98 0.56 -2.48 0.00", "La -1.00 -2.84 -2.50 0.00", "O -0.98 2.12 2.29 0.00", "O 1.34 -1.91 2.32 0.00", "O -3.30 -1.89 2.35 0.00", "La 0.98 0.56 3.73 0.00"]}, "spin_on_all_atoms_by_element": {"HSE06": {"La": 0.62, "O": 0.36, "Si": 0.02}, "DD-PBE0": {"La": 0.62, "O": 0.36, "Si": 0.02}, "r²SCAN": {"La": 0.64, "O": 0.34, "Si": 0.01}, "PBEsol": {"La": 0.64, "O": 0.35, "Si": 0.01}}, "isotopes": {"²⁹Si": {"I": "1/2", "γ/2π_MHz/T": -8.465, "natural_abundance_percent": 4.6832, "tests_on_radicals": {"with s-like spin": {"all_electron_a_in_HSE06_MHz": -416, "VASP's_error_percent": {"HSE06": 1, "r²SCAN": -5, "PBEsol": 2}}, "with pure p spin": {"all_electron_a_in_HSE06_MHz": -145, "VASP's_error_percent": {"HSE06": 3, "r²SCAN": -15, "PBEsol": 8}}, "VASP's_error_in_b_in_HSE06_percent": -1}}, "¹³⁹La": {"I": "7/2", "γ/2π_MHz/T": 6.061, "Q_barn": 0.2, "natural_abundance_percent": 99.91, "tests_on_radicals": {"with pure d spin": "none", "with s-like spin": {"all_electron_a_in_HSE06_MHz": 2920, "VASP's_error_percent": {"HSE06": -8, "r²SCAN": -11, "PBEsol": -17}}, "VASP's_error_in_b_in_HSE06_percent": -2}}, "¹⁷O": {"I": "5/2", "γ/2π_MHz/T": -5.774, "Q_barn": -0.0256, "natural_abundance_percent": 0.038, "tests_on_radicals": {"with s-like spin": {"all_electron_a_in_HSE06_MHz": -275, "VASP's_error_percent": {"HSE06": 3, "r²SCAN": 15, "PBEsol": 6}}, "with pure p spin": {"all_electron_a_in_HSE06_MHz": -58.8, "VASP's_error_percent": {"HSE06": 5, "r²SCAN": 69, "PBEsol": 19}}, "VASP's_error_in_b_in_HSE06_percent": 2}}}, "about_the_shells": "No symmetry was imposed on the runs. The approximate point group has those of the crystal's operations that keep the nearby atoms within 0.07 Å (0.2 Å in a flexible network, if its bonds match), and the main spins and their couplings within 15%, in HSE06 or on a mesh if one was run. Spins and tensors are averaged over it, since the supercell and its k-point often have less symmetry than the defect. Where they split like nuclei by more than that, the group found is too low. A shell is the nuclei of one element that lie about as far from the defect's middle and whose principal values match within about 5% of the largest, by symmetry or by chance. Its values are their mean, and its place, neighbours and axis are those of one of them. Only the defect's own atoms, those with the most spin and the most strongly coupled are given, and none that lies nearly as close to the defect's image in the next cell. The values are for one frozen structure, whose spin can be gathered on fewer atoms than ESR finds. A real centre that hops or tunnels between like distortions shows their average, and one on another of the host's sites may differ.", "approximate_point_group": "Cs", "shells": [{"nucleus": "²⁹Si", "count": 1, "role": "the defect's own", "place_Å": "-0.98 -0.56 -0.09", "from_the_nearest_atom_with_the_most_spin_Å": 3.96, "neighbours": "3 O at 1.71 to 1.74 Å", "spin_on_each_atom": {"HSE06": 0.019, "DD-PBE0": 0.019, "r²SCAN": 0.015, "PBEsol": 0.009}, "spin_in_its_sphere_in_HSE06": {"s": 0.005, "p": 0.004}, "isotropic_a_MHz": {"HSE06": -49.0, "DD-PBE0": -47.6, "r²SCAN": -40.9, "PBEsol": -13.7}, "axial_b_MHz": {"HSE06": -2.25, "DD-PBE0": -2.18, "r²SCAN": -2.04, "PBEsol": -1.07}, "principal_values_in_HSE06_MHz": [-53.5, -47.4, -46.1], "axis_of_b_in_HSE06": "0.38 0.22 0.90"}, {"nucleus": "¹³⁹La", "count": 1, "place_Å": "1.10 0.62 -2.46", "from_the_nearest_atom_with_the_most_spin_Å": 3.87, "neighbours": "6 O at 2.33 to 2.83 Å", "spin_on_each_atom": {"HSE06": 0.158, "DD-PBE0": 0.156, "r²SCAN": 0.154, "PBEsol": 0.143}, "spin_in_its_sphere_in_HSE06": {"s": 0.004, "p": 0.005, "d": 0.056, "f": 0.007}, "isotropic_a_MHz": {"HSE06": 198, "DD-PBE0": 196, "r²SCAN": 194, "PBEsol": 183}, "axial_b_MHz": {"HSE06": 6.41, "DD-PBE0": 6.79, "r²SCAN": 5.77, "PBEsol": 7.0}, "principal_values_in_HSE06_MHz": [211, 197, 186]}, {"nucleus": "¹³⁹La", "count": 2, "role": "the one with the most spin in HSE06", "place_Å": "2.90 -0.61 0.74", "neighbours": "6 O at 2.38 to 2.76 Å", "spin_on_each_atom": {"HSE06": 0.186, "DD-PBE0": 0.185, "r²SCAN": 0.187, "PBEsol": 0.169}, "spin_in_its_sphere_in_HSE06": {"s": 0.003, "p": 0.009, "d": 0.057, "f": 0.011}, "isotropic_a_MHz": {"HSE06": 120, "DD-PBE0": 118, "r²SCAN": 131, "PBEsol": 104}, "axial_b_MHz": {"HSE06": 17.2, "DD-PBE0": 17.4, "r²SCAN": 16.3, "PBEsol": 15.5}, "principal_values_in_HSE06_MHz": [155, 106, 101], "axis_of_b_in_HSE06": "-0.42 0.80 -0.44"}, {"nucleus": "¹³⁹La", "count": 2, "place_Å": "2.95 -2.89 -2.36", "from_the_nearest_atom_with_the_most_spin_Å": 3.85, "neighbours": "7 O at 2.33 to 2.77 Å", "spin_on_each_atom": {"HSE06": 0.004, "DD-PBE0": 0.005, "r²SCAN": 0.006, "PBEsol": 0.008}, "spin_in_its_sphere_in_HSE06": {"d": 0.002, "f": 0.001}, "isotropic_a_MHz": {"HSE06": 16.6, "DD-PBE0": 16.8, "r²SCAN": 15.5, "PBEsol": 16.7}, "axial_b_MHz": {"HSE06": -0.37, "DD-PBE0": -0.37, "r²SCAN": -0.36, "PBEsol": -0.32}, "principal_values_in_HSE06_MHz": [17.2, 16.8, 15.9], "axis_of_b_in_HSE06": "0.11 -0.32 0.94"}, {"nucleus": "¹⁷O", "count": 2, "place_Å": "2.90 -0.65 -1.69", "from_the_nearest_atom_with_the_most_spin_Å": 2.43, "neighbours": "4 La at 2.33 to 2.43 Å", "spin_on_each_atom": {"HSE06": 0.077, "DD-PBE0": 0.077, "r²SCAN": 0.073, "PBEsol": 0.068}, "spin_in_its_sphere_in_HSE06": {"p": 0.013}, "isotropic_a_MHz": {"HSE06": -2.56, "DD-PBE0": -2.46, "r²SCAN": -4.53, "PBEsol": -0.47}, "core's_part_of_a_in_HSE06_MHz": 2.43, "axial_b_MHz": {"HSE06": -3.65, "DD-PBE0": -3.66, "r²SCAN": -3.7, "PBEsol": -2.89}, "principal_values_in_HSE06_MHz": [-9.85, 1.26, 0.91], "axis_of_b_in_HSE06": "-0.06 0.91 0.42", "quadrupole_coupling_eQVzz/h_MHz": {"HSE06": 0.94, "DD-PBE0": 0.95, "r²SCAN": 0.9, "PBEsol": 0.86}, "η_in_HSE06": 0.82}, {"nucleus": "¹³⁹La", "count": 2, "place_Å": "2.94 6.26 0.75", "from_the_nearest_atom_with_the_most_spin_Å": 3.99, "neighbours": "7 O at 2.36 to 2.77 Å", "spin_on_each_atom": {"HSE06": 0.002, "DD-PBE0": 0.002, "r²SCAN": 0.002, "PBEsol": 0.004}, "spin_in_its_sphere_in_HSE06": {"d": 0.001}, "isotropic_a_MHz": {"HSE06": 6.81, "DD-PBE0": 7.01, "r²SCAN": 6.7, "PBEsol": 7.92}, "axial_b_MHz": {"HSE06": 0.24, "DD-PBE0": 0.24, "r²SCAN": 0.23, "PBEsol": 0.24}, "principal_values_in_HSE06_MHz": [7.29, 6.74, 6.41], "axis_of_b_in_HSE06": "0.76 0.64 -0.05"}, {"nucleus": "¹⁷O", "count": 2, "place_Å": "-1.08 -2.25 0.07", "from_the_nearest_atom_with_the_most_spin_Å": 4.36, "neighbours": "1 Si at 1.71 Å and 3 La at 2.57 to 2.68 Å", "spin_on_each_atom": {"HSE06": 0.004, "DD-PBE0": 0.004, "r²SCAN": 0.003, "PBEsol": 0.002}, "spin_in_its_sphere_in_HSE06": {"p": 0.002}, "isotropic_a_MHz": {"HSE06": -4.67, "DD-PBE0": -4.55, "r²SCAN": -4.12, "PBEsol": -1.88}, "core's_part_of_a_in_HSE06_MHz": 0.22, "axial_b_MHz": {"HSE06": -0.47, "DD-PBE0": -0.46, "r²SCAN": -0.4, "PBEsol": -0.21}, "principal_values_in_HSE06_MHz": [-5.61, -4.26, -4.14], "axis_of_b_in_HSE06": "0.50 0.77 0.39", "quadrupole_coupling_eQVzz/h_MHz": {"HSE06": -2.97, "DD-PBE0": -2.95, "r²SCAN": -2.84, "PBEsol": -2.74}, "η_in_HSE06": 0.16}, {"nucleus": "¹⁷O", "count": 1, "place_Å": "4.91 2.81 -1.71", "from_the_nearest_atom_with_the_most_spin_Å": 4.66, "neighbours": "4 La at 2.36 to 2.41 Å", "spin_on_each_atom": {"HSE06": 0.027, "DD-PBE0": 0.027, "r²SCAN": 0.026, "PBEsol": 0.029}, "spin_in_its_sphere_in_HSE06": {"p": 0.007}, "isotropic_a_MHz": {"HSE06": -1.83, "DD-PBE0": -1.79, "r²SCAN": -2.35, "PBEsol": -0.79}, "core's_part_of_a_in_HSE06_MHz": 1.2, "axial_b_MHz": {"HSE06": -1.67, "DD-PBE0": -1.71, "r²SCAN": -1.91, "PBEsol": -1.68}, "principal_values_in_HSE06_MHz": [-5.17, -0.17, -0.16], "axis_of_b_in_HSE06": "0.86 0.50 -0.14", "quadrupole_coupling_eQVzz/h_MHz": {"HSE06": -0.56, "DD-PBE0": -0.57, "r²SCAN": -0.54, "PBEsol": -0.6}, "η_in_HSE06": 0.93}], "agreement_between_methods": {"about": "Each is against HSE06. The overlap is 1 − Σ|s − s′|/Σ(|s| + |s′|) over all atoms, and is 1 where their spins are the same. The counts and the mean are over the shells above that have a principal value of 5 MHz or more in HSE06, and the mean is of the changes' sizes, in the principal value whose axis lies nearest to that of HSE06's largest. DD-PBE0 has nearly HSE06's share of exact exchange in this host, so their agreement is little test.", "DD-PBE0": {"overlap_of_the_atoms'_spins": 1.0, "shells_with_the_same_sign_of_a": "8 of 8", "same_strongest_shell": true, "mean_change_in_the_largest_principal_value_percent": 2}, "r²SCAN": {"overlap_of_the_atoms'_spins": 0.97, "shells_with_the_same_sign_of_a": "8 of 8", "same_strongest_shell": true, "mean_change_in_the_largest_principal_value_percent": 11}, "PBEsol": {"overlap_of_the_atoms'_spins": 0.91, "shells_with_the_same_sign_of_a": "8 of 8", "same_strongest_shell": true, "mean_change_in_the_largest_principal_value_percent": 28}}, "host_crystal": {"space_group": "P-3m1", "primitive_cell_Å": ["3.9352 0.0000 0.0000", "-1.9676 3.4080 0.0000", "0.0000 0.0000 6.1270"], "supercell_matrix": [[2, 4, 0], [2, -2, 0], [-1, -2, -2]], "nearest_image_Å": 13.6}, "run_times": ["a rough start in PBEsol or PBEsol+U, an HSE06 relaxation, and the couplings in HSE06 and then in the three other methods, in VASP (119 atoms): 8,283 s on 16 vCPUs (Intel Xeon)."]}